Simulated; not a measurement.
{"step": "HCHO* → HCO* + H*", "face": "Rh(111)", "about": "Part of a network of reactions for the thermal atomic layer deposition of Rh on itself. The slab was cut from the crystal at rev-vdW-DF2's lattice (a = 3.811 Å), and is 6.6 Å thick, with its lowest 50% of atoms held. In rev-vdW-DF2's tests of this slab with Cl, CO and an adatom, a finer k-mesh than the energies' moved an energy of adsorption by up to 0.01 eV (0.6%), a wider cell (where the site was the same) by 0.04 eV (2.1%), and more held layers by 0.06 eV (3.0%), where the percentages are of those energies' mean size. The clean slab has no moment in rev-vdW-DF2, but r²SCAN+rVV10 has a magnetic state that is 3 meV an atom lower, which isn't used.", "method": "Plane-wave PAW DFT in our DFT code. rev-vdW-DF2 made the structures and vibrations, from starts that learned potentials proposed, and r²SCAN+rVV10, optB88-vdW and RPBE are single points on those structures. optB88-vdW is close kin to rev-vdW-DF2, so their agreement shows little, and RPBE has no dispersion, so it binds large fragments too weakly. A star marks what is adsorbed. Each fragment is alone in its cell on a clean face, where a film that grows is crowded and rough. Energies are electronic, with no zero-point energy unless they say so. The slab is Rh64, with its lowest 32 atoms held, in a cell of 1.01 nm² by 22.5 Å, with a dipole correction. Its k-mesh is 2×2 shifted for structures and 3×3 shifted for energies, which are extrapolated from a Gaussian smearing of 0.2 eV. Each energy had a search for lower electronic states. rev-vdW-DF2's also tested for a magnet, and the other methods have spin only where it found one. Wavenumbers are with the slab held still, so by the reduced mass the stretch of a bond to one of its atoms is too low, by up to about half where that atom is much the lighter. Reactants and products are each at their lowest found, and apart, from runs that aren't among those timed here. Free molecules and solids were relaxed in rev-vdW-DF2 too, in cells and meshes of their own, and each method has one cutoff for them and the slab. Atoms count as bonded within 1.22 times the sum of their covalent radii plus 0.1 Å, and hollows of different stacking aren't told apart.", "search": "The learned potential PET-MAD began 18 scans and 40 guesses with the bonds half made, and refined the lowest, which it also tried at 24 other places. Another learned potential climbed from 32 copies of the lowest tops. DFT tried 2 of the lowest paths, and a lower one may exist. Moves between sites and conformers are taken to be faster than the step. One calculator jumped between all these structures, which is the likely cause of any warning on its trajectory's energy.", "known_errors": ["Against 15 barriers of small molecules on Ru, Rh, Ir and NiAl, derived from measurements (three are those of functionals that match molecular beams, one of them RPBE), the mean absolute error was 0.41 eV (46% of the mean size) in rev-vdW-DF2, 0.50 (55%) in r²SCAN+rVV10, 0.35 (39%) in optB88-vdW and 0.16 (18%) in RPBE. On average rev-vdW-DF2 put the 7 from the gas 0.56 eV (77%) too low, the 5 splittings on the surface 0.29 eV (31%) too low and the 3 recombinations 0.28 eV (22%) too high. In rev-vdW-DF2, 29 differences between them of over 0.2 eV (0.87 on average) were 58% off, and 86% had the right sign. So rev-vdW-DF2 missed our pass mark (0.2 eV and 25%, with differences under 50% off and 85% right in sign). RPBE met it. Trends between faces are barely tested. No measured case had a halogen, a precursor or a large ligand, or was on Mo or a silicide.", "A random 162 steps were searched again on PET-MAD alone, about three times as hard and from another seed. In rev-vdW-DF2 its top was over 0.1 eV lower (about 14% of a typical barrier) in 24, and that much higher in 11. Only 10 of the lower ones were converged saddles that lead to the products, and those were at most 0.5 eV lower.", "As a test of the program alone, VASP made r²SCAN+rVV10 single points on the same structures for 1099 steps of smaller fragments without spin. Its barriers differed from our DFT code's by a mean 0.004 eV (0.6% of their mean size), and by at most 0.03."], "outcome": "The top is a saddle that was converged on DFT's forces, with a negative curvature along its mode. DFT relaxations from its two sides gave the structures before and after it. Those could stop at 0.05 eV/Å, so either may be a shelf and no true minimum.", "top_above_the_reactants_eV": {"rev-vdW-DF2": 0.13, "r²SCAN+rVV10": 0.11, "optB88-vdW": 0.22, "RPBE": 0.14, "range": "0.11 eV, 73% of their mean size (0.11 eV without RPBE)"}, "top_above_the_free_molecule_eV": {"rev-vdW-DF2": -1.0, "r²SCAN+rVV10": -1.29, "optB88-vdW": -0.9, "RPBE": -0.21, "range": "1.08 eV, 127% of their mean size (0.39 eV without RPBE)", "signs": "agree"}, "reaction_energy_eV": {"rev-vdW-DF2": -0.52, "r²SCAN+rVV10": -0.57, "optB88-vdW": -0.43, "RPBE": -0.49, "range": "0.14 eV, 28% of their mean size (0.14 eV without RPBE)", "signs": "agree"}, "rates": {"about": "By transition-state theory, at kT/h over the highest in free energy of the top and the two sides, with no tunnelling, diffusion or count of equivalent paths. Where two fragments meet, a constant is per site, and is to be multiplied by both coverages. The adsorbate's atoms vibrate harmonically on a rigid slab, with imaginary modes and those under 50 cm⁻¹ raised to that, which understates the entropy of what is loosely bound.", "°C": [200, 300, 400], "forward": {"rev-vdW-DF2_zero_point_change_to_the_top_eV": -0.14, "rev-vdW-DF2_prefactor_over_the_top_at_300_°C_per_s": "9.3e+12", "log10_rate_constant_per_s": {"rev-vdW-DF2": [13.0, 13.0, 13.1], "r²SCAN+rVV10": [13.0, 13.1, 13.1], "optB88-vdW": [12.1, 12.3, 12.5], "RPBE": [13.0, 13.0, 13.1], "range": [0.9, 0.8, 0.6], "range_without_RPBE": [0.9, 0.8, 0.6]}}, "backward": {"rev-vdW-DF2_zero_point_change_to_the_top_eV": 0.01, "rev-vdW-DF2_prefactor_over_the_top_at_300_°C_per_s": "8.7e+12", "log10_rate_constant_per_s": {"rev-vdW-DF2": [5.8, 7.1, 8.0], "r²SCAN+rVV10": [5.3, 6.7, 7.7], "optB88-vdW": [5.9, 7.2, 8.0], "RPBE": [6.1, 7.3, 8.2], "range": [0.8, 0.6, 0.5], "range_without_RPBE": [0.6, 0.5, 0.3]}}, "from_the_gas": {"about": "Of an ideal gas that is trapped at every collision, and then either leaves or takes this step, on 15 sites a nm².", "collisions_per_site_and_s_at_10_Pa": [15000.0, 13000.0, 12000.0], "log10_chance_per_collision": {"rev-vdW-DF2": [0.0, 0.0, 0.0], "r²SCAN+rVV10": [0.0, 0.0, 0.0], "optB88-vdW": [0.0, 0.0, 0.0], "RPBE": [-1.5, -1.9, -2.1], "range": [1.5, 1.9, 2.1], "range_without_RPBE": [0.0, 0.0, 0.0]}}}, "in_rev-vdW-DF2": {"apart": {"HCHO*": "C to 1 Rh; O to 2 Rh", "HCO*": "C to 2 Rh; O to 1 Rh", "H*": "H to 3 Rh"}, "along_the_path": {"before": {"eV_against_the_top_on_the_structures_mesh": -0.01, "parting_C1–H3_Å": 1.26, "bonded": "C to 2 Rh; H to 1 Rh; O to 1 Rh"}, "top": {"eV_against_the_top_on_the_structures_mesh": 0.0, "parting_C1–H3_Å": 1.4, "bonded": "C to 2 Rh; H to 1 Rh; O to 1 Rh"}, "after": {"eV_against_the_top_on_the_structures_mesh": -0.7, "parting_C1–H3_Å": 3.02, "bonded": "C to 2 Rh; H to 3 Rh; O to 1 Rh"}}, "at_the_top": {"bonds_to_the_slab_Å": {"C1–Rh(s)": [2.12, 2.19], "H3–Rh(s)": [1.66], "O4–Rh(s)": [2.05]}, "own_bonds_Å": {"C1–H2": 1.11, "C1–H3": 1.4, "C1–O4": 1.31}, "bader_charge_e": -0.38, "bader_charges_e": {"C1": 0.5, "H2": 0.09, "H3": -0.0, "O4": -0.97}, "work_function_eV": {"clean": 5.43, "with_it": 5.28}, "d_band_centre_of_the_bonded_atoms_when_clean_eV": -1.77, "largest_move_of_a_slab_atom_Å": 0.1, "wavenumbers_cm-1": "443i 167 213 267 366 494 717 936 1179 1207 1779 2884", "structure_Å": "C1 0.00 0.00 1.73; H2 -0.34 -0.67 2.55; H3 1.33 -0.44 1.76; O4 -0.07 1.28 1.99; Rh(s) -1.29 -0.44 0.10; Rh(s) 1.41 -0.43 0.10; Rh(s) 0.05 1.97 0.06"}}, "notes": ["No barrier was sought between the gas and its adsorbed state."], "run_times": ["a search for a fragment's poses with the learned potential PET-MAD (68 atoms): 93 s on 16 vCPUs (AMD EPYC).", "a search for a step's saddles with the learned potential PET-MAD (68 atoms): 809 s on 16 vCPUs (AMD EPYC).", "rev-vdW-DF2 search for a saddle and its ends in our DFT code, with the learned potential PET-MAD choosing the steps (68 atoms): 400 s on 16 vCPUs (AMD EPYC).", "rev-vdW-DF2 relaxation of a slab in our DFT code (64 atoms): 27 s on 16 vCPUs (AMD EPYC).", "rev-vdW-DF2 single point on a slab in our DFT code, with a search for lower electronic states, 3 runs (64 to 68 atoms): 21 to 254 s each on 16 vCPUs (AMD EPYC).", "r²SCAN+rVV10 single point on a slab in our DFT code, with a search for lower electronic states, 2 runs (64 to 68 atoms): 103 to 181 s each on 16 vCPUs (AMD EPYC).", "optB88-vdW single point on a slab in our DFT code, with a search for lower electronic states, 2 runs (64 to 68 atoms): 43 to 61 s each on 16 vCPUs (AMD EPYC).", "RPBE single point on a slab in our DFT code, with a search for lower electronic states, 2 runs (64 to 68 atoms): 26 to 36 s each on 16 vCPUs (AMD EPYC).", "searches for saddles and their ends with a learned potential, and not DFT (68 atoms): 16 s on one shared H100.", "rev-vdW-DF2 force constants of an adsorbate by finite differences in our DFT code (68 atoms): 528 s on 16 vCPUs (AMD EPYC)."]}